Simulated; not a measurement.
{"formula": "Y4Ir2Cu", "space_group": "R-3m", "property": "optical response and colour of a metal", "method": {"name": "r²SCAN", "program": "dft", "known_error": "In our tests on 21 metals, its reflectance near 633 nm missed the measured one by 4 percentage points in the median, but by 19 to 28 in copper, TiN and AuAl₂, and in an earlier test by 38 in VN."}, "notes": ["The spectrum is that of independent particles, without local fields or spin–orbit coupling. The free electrons' damping isn't calculated, but taken as 0.1 eV. The transitions between bands are smeared by 0.1 eV, and their lifetimes, which would smooth peaks and dips, are left out.", "A reflectance is a flat surface's at normal incidence, and the colour is that of its mirror reflection in daylight. They and ε are means over polarisations. The film is free-standing and has that mean ε, and the sunlight is AM1.5G. The sphere is far smaller than the wavelength, and a value for a range is a mean over photon energy.", "The lowest plasmon is taken as the first energy at which ε₁ rises through zero with an ε₂ under 2, or under 5 if that zero is sharp. The strongest peak of energy loss can lie far higher. Over 8 eV ε₁ often grazes zero, so the plasmon can be many eV wide, and another zero could have counted. Its energy hasn't been tested against measurement."], "structure": {"cell": {"a": 4.832, "c": 23.518}, "sites": [["Y", "6c", 0, 0, 0.1267], ["Y", "6c", 0, 0, 0.377], ["Ir", "6c", 0, 0, 0.2511], ["Cu", "3a", 0, 0, 0]], "relaxed_in": "r²SCAN", "starting_structure": "a calculated one from the Alexandria database"}, "values": {"unscreened_plasma_energy_of_free_electrons_eV": 4.27, "least_unscreened_plasma_energy_over_polarisations_eV": 4.0, "polarisation_of_plasmon_and_onset": "none, as they are those of the mean ε", "lowest_plasmon_eV": 11.96, "interband_onset_eV": null, "reflectance_percent": {"450 nm": 41, "550 nm": 44, "633 nm": 53, "650 nm": 53}, "permittivity_at_633_nm": {"ε1": -2.7, "ε2": 15}, "interband_ε2": {"0.5 eV": 41, "0.75 eV": 24, "1 eV": 18, "1.25 eV": 19, "1.5 eV": 17, "2 eV": 14, "3 eV": 9.1, "5 eV": 11}, "plasmonic_quality_−ε1/ε2_at_633_nm": 0.18, "colour_CIELAB": {"L*": 73, "a*": 6, "b*": 6, "C*": 8}, "sunlight_absorbed_by_an_opaque_piece_percent": 47, "daylight_through_a_10_nm_film_percent": 37, "width_of_hyperbolic_range_eV": 0.0, "absorption_of_a_small_sphere_in_water_um2_per_um3": {"400 to 700 nm": 21, "700 to 1350 nm": 7.7}, "mean_interband_ε2_from_800_to_2500_nm": 22}, "ground_state": {"method": "r²SCAN", "program": "dft", "energy_above_hull_meV_per_atom": 17, "magnetic_order": "none"}, "notes_on_the_results": {"notes": ["The free electrons' plasma energy is 4.27 eV (4.4 across c and 4.0 along c). The mean ε₁ first rises through zero at 1.65 eV, but with an ε₂ of 17 that is too damped to count as a plasmon. The lowest zero that is sharp, or has little loss, is the plasmon at 11.96 eV.", "Up to 8 eV, the mean ε₂ of the transitions between bands has a local peak of 11 at 5.0 eV. It is already over 1 at 0.3 eV, the lowest energy that is looked at, so no onset is given. A clear window, in which it stays under 1 just above the plasmon, is looked for only where the plasmon lies under 5 eV.", "At 633 nm, depending on the polarisation, it reflects 51% across c and 56% along c, a contrast of 5 points.", "The absorption of a small sphere of it in water has no strong, clear peak between 0.5 and 5 eV. The sphere's plasmon needs ε₁ near −3.5 and a small ε₂.", "From 1.58 eV to 1.84 eV, ε₁ is negative for one polarisation and positive for another, and that is the widest of several such stretches. But to count as hyperbolic it has to be larger in size than ε₂ in both, and no such range is 0.05 eV wide. Within that stretch it comes nearest at 1.72 eV, where ε is 0.89 + 16i across c and −1.2 + 18i along c."]}, "run_times": {"this_property": ["r²SCAN single point with independent-particle optics (7 atoms, 392 k-points, 126 bands, k·p interpolation between the k-points): 75 s on 4 vCPUs (AMD EPYC)."]}}